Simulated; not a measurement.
{"formula": "Rb2NaTi3F12", "space_group": "P2_1/m", "property": "electric field gradients and quadrupole couplings", "method": {"name": "r²SCAN+U (U = 1.4 eV on Ti)", "program": "dft", "known_error": "In our tests on 74 crystals, none a known magnet or with a U, 83 quadrupole couplings lay typically 10% from the measured ones, but small ones can be far off, and in four salts with nearly degenerate d orbitals Fe's Mössbauer splittings were mostly 1.6 to 3 times too large."}, "notes": ["The gradients are for atoms at rest. Vzz is the tensor's principal value of largest size. A coupling is the size of eQVzz/h, for the isotope's tabulated quadrupole moment Q (Stone, IAEA, INDC(NDS)-0833, 2021). A site's number counts its element's sites in the structure's order.", "The gradients are those of the magnetic state, whose order, uneven filling of the orbitals or slight distortion can give a site a gradient or an asymmetry that the structure's symmetry forbids. Where it makes a site's atoms differ, the largest is given. An NQR line leaves out the hyperfine field of that order, which would split it.", "The remaining notes are on the crystal's structure and ground state.", "In our tests on five chlorides and bromides, the gap in r²SCAN with a U was up to 1.5 eV too narrow. We have tested no fluoride, whose gap may be several eV too narrow.", "r²SCAN+U can choose the wrong magnetic order, or give one to a crystal that really has none.", "A U can give moments to a compound with one d electron that really has none, as it does the metal SrVO₃, and VO₂, whose ions really pair."], "caution": "Some of these results are doubtful; see the notes after them.", "structure": {"cell": {"a": 7.224, "b": 7.589, "c": 10.226, "beta": 92.43}, "sites": [["Rb", "2e", 0.0196, 0.25, 0.3964], ["Rb", "2e", 0.4741, 0.25, 0.1408], ["Na", "2e", 0.8, 0.25, 0.7424], ["Ti", "2a", 0, 0, 0], ["Ti", "2d", 0.5, 0, 0.5], ["Ti", "2e", 0.3169, 0.25, 0.7875], ["F", "2e", 0.0953, 0.25, 0.6838], ["F", "2e", 0.4435, 0.25, 0.4382], ["F", "2e", 0.5532, 0.25, 0.8736], ["F", "2e", 0.9131, 0.25, 0.9853], ["F", "4f", 0.1205, 0.0417, 0.166], ["F", "4f", 0.255, 0.5621, 0.4436], ["F", "4f", 0.2396, 0.0594, 0.9123], ["F", "4f", 0.4116, 0.0453, 0.6806]], "relaxed_in": "r²SCAN+U (U = 1.4 eV on Ti)", "starting_structure": "a calculated one from the Open Quantum Materials Database"}, "values": {"sites": {"Rb1": {"Vzz_1e21_V_per_m2": 3.48, "asymmetry": 0.95, "isotope": "87Rb", "quadrupole_coupling_size_MHz": 11.2, "highest_NQR_line_MHz": 6.4}, "Rb2": {"Vzz_1e21_V_per_m2": -2.33, "asymmetry": 0.65, "isotope": "87Rb", "quadrupole_coupling_size_MHz": 7.51, "highest_NQR_line_MHz": 4.01}, "Na": {"Vzz_1e21_V_per_m2": -0.92, "asymmetry": 0.52, "Vzz_axis": "towards a neighbouring F", "isotope": "23Na", "quadrupole_coupling_size_MHz": 2.32, "highest_NQR_line_MHz": 1.21}, "Ti1": {"Vzz_1e21_V_per_m2": 3.4, "asymmetry": 0.47, "isotope": "49Ti", "quadrupole_coupling_size_MHz": 20.3, "highest_NQR_line_MHz": 4.25}, "Ti2": {"Vzz_1e21_V_per_m2": 3.14, "asymmetry": 0.61, "isotope": "49Ti", "quadrupole_coupling_size_MHz": 18.8, "highest_NQR_line_MHz": 3.86}, "Ti3": {"Vzz_1e21_V_per_m2": 2.11, "asymmetry": 0.31, "isotope": "49Ti", "quadrupole_coupling_size_MHz": 12.6, "highest_NQR_line_MHz": 2.68}, "F1": {"Vzz_1e21_V_per_m2": 2.64, "asymmetry": 0.56}, "F2": {"Vzz_1e21_V_per_m2": 6.24, "asymmetry": 0.5}, "F3": {"Vzz_1e21_V_per_m2": 2.48, "asymmetry": 0.65}, "F4": {"Vzz_1e21_V_per_m2": 6.63, "asymmetry": 0.41}, "F5": {"Vzz_1e21_V_per_m2": 2.92, "asymmetry": 0.2}, "F6": {"Vzz_1e21_V_per_m2": 3.0, "asymmetry": 0.36}, "F7": {"Vzz_1e21_V_per_m2": 6.06, "asymmetry": 0.45}, "F8": {"Vzz_1e21_V_per_m2": 6.15, "asymmetry": 0.14}}}, "ground_state": {"method": "r²SCAN+U", "program": "dft", "energy_above_hull_meV_per_atom": 0, "magnetic_order": "ferrimagnetic", "kind_of_order_is_decided_in_this_method": false}, "notes_on_the_results": {"notes": ["Where the asymmetry is near 1, Vzz's sign and axis say little.", "The remaining notes are on the crystal's structure and ground state.", "The magnetic order is undecided, since the lowest states are too close to rank with confidence.", "The electrons with a U may settle in several states, and this is the lowest that a search found in this cell."]}, "run_times": {"this_property": ["r²SCAN+U single point with electric field gradients (36 atoms, 72 k-points, spin-polarised): 2.8 min on 16 vCPUs (Intel Xeon)."]}}